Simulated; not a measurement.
{"formula": "Ge2SeS", "space_group": "P2_1/m", "property": "surface energy and band edges", "of": {"face": "(1 0 1)", "termination": "Ge, with Ge at 1.14 Å beneath it as cut"}, "method": {"name": "r²SCAN+rVV10 on a slab, with HSE06 for the band edges that are marked so", "program": "dft", "known_error": "In our tests on ten faces, ionisation energies were on average 0.4 eV off in HSE06 and 0.8 in r²SCAN, and up to 1.1 and 1.7 too low (MgO), and seven faces' affinities 0.3 and 0.4 eV off on average, and up to 0.9 and 1.2; the surface energy is untested."}, "notes": ["The band edges are the crystal's own, and leave out the face's states in the gap.", "Layers, chains or molecules can stay where the learned potential left them, with forces under the limit, so the outer atoms' moves are unsure.", "The cut isn't flat, but goes round some atoms.", "The cut breaks 4.6 Ge–S (2.43 Å) bonds per nm², for the two new faces together.", "The slab is bare and stoichiometric. A learned potential (PET-OMat) chose its cut and starting positions, from which r²SCAN+rVV10 relaxed it, with its middle held. A reconstruction may have been missed.", "The remaining notes are on the crystal's structure and ground state.", "The gap in r²SCAN+rVV10 is typically 20 to 30% too narrow, by our tests."], "structure": {"cell": {"a": 4.499, "b": 3.708, "c": 10.725, "beta": 90.54}, "sites": [["Ge", "2e", 0.1103, 0.25, 0.3669], ["Ge", "2e", 0.3631, 0.25, 0.8847], ["Se", "2e", 0.5082, 0.25, 0.6536], ["S", "2e", 0.9856, 0.25, 0.1462]], "relaxed_in": "r²SCAN+rVV10", "starting_structure": "an ordered model of a disordered alloy, made by putting other elements into a structure from the Materials Project or the Crystallography Open Database and relaxing it with the learned potential PET-OMat", "slab": {"atoms": 40, "thickness_A": 20.7, "surface_cell": {"a": 3.71, "b": 11.67, "gamma": 90.0}}}, "values": {"surface_energy_J_per_m2": 0.38, "ionisation_energy_eV": 5.05, "electron_affinity_eV": 3.84, "ionisation_energy_hse06_eV": 5.15, "electron_affinity_hse06_eV": 3.6, "gap_at_face_eV": 1.08, "empty_surface_states_below_conduction_bottom_eV": 0.12, "tensile_surface_stress_averaged_over_directions_N_per_m": 0.6, "outer_atoms_move_out_from_slab_middle_A": {"Ge": -0.74}}, "measured": ["Measured on Ge2SeS (alloy, Pnma): ionisation energy 5.6 eV (XPS)."], "ground_state": {"method": "r²SCAN+rVV10", "program": "dft", "energy_above_hull_meV_per_atom": 30, "magnetic_order": "none"}, "notes_on_the_results": {"notes": ["Relaxing forms new Ge–S bonds of 2.47 Å in place of severed ones."]}, "run_times": {"this_property": ["The learned potential PET-OMat, first guess at the structure, which DFT may not use (8 atoms): 8 s on 4 vCPUs (Intel Xeon).", "The learned potential PET-OMat, screening and relaxations of candidate slabs, 3 runs (at most 128 atoms): from 49 s (1 face) to 2.1 min (13 faces) on 16 vCPUs, summing to 4.0 min.", "r²SCAN+rVV10 relaxation in a fixed cell, 2 runs (8 atoms, 20 k-points, cell with vacuum): 13 s (5 steps) and 13 s (4 steps) on 4 vCPUs (AMD EPYC).", "r²SCAN+rVV10 relaxation in a fixed cell, 6 runs (cell with vacuum): from 6 s (16 atoms, 20 k-points, 2 steps) to 36 s (40 atoms, 10 k-points, 8 steps) on 16 vCPUs (AMD EPYC), summing to 2.1 min.", "r²SCAN+rVV10 single point, 11 runs: from 6 s (8 atoms, 12 k-points, cell with vacuum) to 28 s (24 atoms, 8 k-points, cell with vacuum) on 4 vCPUs, summing to 2.5 min.", "r²SCAN+rVV10 single point, 4 runs (12 k-points, cell with vacuum): from 12 s (24 atoms) to 33 s (48 atoms) on 16 vCPUs (AMD EPYC), summing to 80 s.", "r²SCAN+rVV10 single point with band energies, 4 runs (cell with vacuum): from 12 s (16 atoms, 30 k-points, bands at 39 k-points) to 56 s (48 atoms, 12 k-points, bands at 21 k-points) on 16 vCPUs (AMD EPYC), summing to 2.0 min.", "r²SCAN+rVV10 single point with band energies, 2 runs (8 atoms, bands at 1 k-point): 7 s (36 k-points) and 10 s (96 k-points) on 4 vCPUs (AMD EPYC).", "HSE06 single point with band energies (8 atoms, 96 k-points, bands at 4 k-points): 28 s on 16 vCPUs (AMD EPYC).", "HSE06 single point, 4 runs (cell with vacuum): from 22 s (8 atoms, 12 k-points) to 7.7 min (32 atoms, 4 k-points) on 16 vCPUs (AMD EPYC), summing to 13 min.", "Together these used 6.3 vCPU-hours.", "These runs were for 4 cuts of its faces together."]}}